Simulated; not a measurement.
{"formula": "SnCO3", "space_group": "Pnma", "property": "relaxed structure and formation energy", "method": {"name": "r²SCAN", "program": "dft", "known_error": "On layered and molecular crystals in our tests, it missed measured formation enthalpies by 0.09 eV per atom on average, and without dispersion forces made volumes 4% too large. Its competing phases and elements may have used any of our builds. Put on one zero, their energies agreed within 0.13 meV per atom in nine of ten, but about one magnetic run in fifty ended in another state."}, "notes": ["A learned potential took the relaxation's first steps, and DFT finished it. No distortion of lower symmetry was looked for, except any that an order of spins or orbitals brings, so the crystal may be unstable against one.", "The values with spin–orbit coupling rest on a further run, with no atom moved. All the others leave it out.", "The hull is built from a list of measured and predicted phases of these elements, in the same method. Most of those were relaxed by a learned potential and then loosely by DFT, which in a few left the potential's cell as it was.", "A label such as O1 counts that element's sites, in the structure's order.", "The gap in r²SCAN is typically 20 to 30% too narrow, by our tests."], "caution": "Some of these results are doubtful; see the notes after them.", "structure": {"cell": {"a": 5.628, "b": 5.173, "c": 9.712}, "sites": [["Sn", "4c", 0.1442, 0.25, 0.1176], ["C", "4c", 0.1858, 0.25, 0.8316], ["O", "4c", 0.2079, 0.25, 0.7049], ["O", "8d", 0.174, 0.0381, 0.9068]], "relaxed_in": "r²SCAN", "before_relaxation": {"source": "a calculated one from the Alexandria database", "space_group": "Pnma", "cell": {"a": 6.146, "b": 5.341, "c": 8.521}, "sites": [["Sn", "4c", 0.2395, 0.25, 0.0658], ["C", "4c", 0.0775, 0.25, 0.7588], ["O", "4c", 0.0659, 0.25, 0.6077], ["O", "8d", 0.091, 0.041, 0.8386]]}}, "values": {"formation_energy_eV_per_atom": -1.337, "energy_above_hull_meV_per_atom": 194, "cohesive_energy_eV_per_atom": 5.22, "band_gap_eV": 2.99, "gap_is_direct": false, "least_direct_gap_eV": 3.74, "density_g_per_cm3": 4.2, "volume_Å3_per_atom": 14.14, "magnetic_order": "none", "formation_energy_with_spin_orbit_eV_per_atom": -1.33, "band_gap_with_spin_orbit_eV": 2.96, "least_direct_gap_with_spin_orbit_eV": 3.71, "dimensions_of_bonding": 1, "is_polar": false, "nearest_neighbours_Å": {"C–O": 1.24, "Sn–O": 2.33}, "neighbours": {"Sn": "6 O (2 at 2.33, 2 at 2.34 and 2 at 2.85 Å) [2 more O at 3.34 Å]", "C": "3 O (1 at 1.24 and 2 at 1.32 Å)", "O1": "1 C at 1.24 Å and 2 Sn at 2.85 Å", "O2": "1 C at 1.32 Å and 2 Sn at 2.33 and 2.34 Å"}, "shortest_distances_of_other_pairs_Å": {"Sn–C": 2.79, "Sn–Sn": 3.81}, "lowest_mixture_of_other_formulas": [{"formula": "SnO2", "space_group": "P4_2/mnm", "share_of_atoms": 0.6, "formation_energy_eV_per_atom": -1.869, "structure_is_from": "the Materials Project"}, {"formula": "CO2", "space_group": "Pa-3", "share_of_atoms": 0.3, "formation_energy_eV_per_atom": -1.365, "structure_is_from": "the Materials Project"}, {"formula": "C", "share_of_atoms": 0.1}], "energy_above_that_mixture_meV_per_atom": 194}, "notes_on_the_results": {"notes": ["The crystal's relaxation moved far from the starting structure.", "Through its 6 O, Sn shares edges with 2 Sn and 1 C, and corners with 2 Sn (Sn–O–Sn 131°) and 4 C. Through its 3 O, C shares an edge with 1 Sn, and corners with 4 Sn.", "The strongest bonds, judged by their lengths, form chains, and the shortest contact between those is C–O at 2.71 Å.", "The formation energy is relative to grey Sn, graphite and O₂ molecules.", "Another structure of this formula, one built by analogy with a form of PbCO₃, in space group Pnma too but with its atoms arranged differently, lies 37 meV per atom below the crystal. That structure has a formation energy of −1.373 eV per atom and 14.6 Å³ per atom, and is listed with 20 atoms in its primitive cell. On its own mesh of k-points, that structure's gap is 4.2 eV in r²SCAN.", "No moments survive from a start with parallel spins.", "The band gap is indirect, from the zone-boundary point k = (0, 0.5, 0) to a point near k = (0.13, 0, 0). The least direct gap lies at a point near k = (0.18, 0.18, 0.13). Here k is in the reciprocal axes of the conventional cell."]}, "run_times": {"relaxation_and_ground_state": ["The learned potential PET-MAD, first guess at the structure, which DFT may not use (20 atoms): 16 s on 4 vCPUs (AMD EPYC).", "r²SCAN single point, 2 runs (20 atoms): 9 s (24 k-points) and 11 s (36 k-points, spin-polarised) on 4 vCPUs (Intel Xeon).", "r²SCAN relaxation, 2 runs (20 atoms, 36 k-points): 13 s (2 steps) and 71 s (20 steps) on 4 vCPUs (Intel Xeon).", "r²SCAN relaxation (20 atoms, 144 k-points, 2 steps): 9 s on 16 vCPUs (Intel Xeon).", "r²SCAN single point with band energies (20 atoms, 36 k-points, bands at 72 k-points): 10 s on 16 vCPUs (Intel Xeon).", "r²SCAN single point with band energies, 2 runs (20 atoms, 36 k-points): 13 s (bands at 15 k-points) and 16 s (bands at 21 k-points) on 4 vCPUs (Intel Xeon).", "r²SCAN+SOC single point with band energies (20 atoms, 24 k-points, bands at 16 k-points): 14 s on 16 vCPUs (Intel Xeon).", "Together these used 19 vCPU-minutes."]}}